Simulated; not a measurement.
{"conductor": "HfN (rock salt)", "space_group": "Fm-3m (225)", "shape": "a free-standing wire along [110]", "atoms_in_the_bare_cut's_repeat": "Hf18N18", "nominal_diameter_nm_at_r²SCAN's_lattice": 1.28, "series": ["The wires of HfN (rock salt) along [110]", "Conductors' bare wires of about 1.25 nm in diameter"], "about": "The ballistic conductance counts the channels that are open along the current, with the atoms at rest. It's the most that this perfect periodic structure could pass, with ideal contacts, and isn't a resistivity: a real line conducts far less once it's longer than a mean free path, and roughness can scatter its surface's states most.", "method": "Plane-wave PAW DFT in VASP, in r²SCAN, PBEsol and RPBE, at 450 eV, with the datasets N and Hf_pv, about 11 Å of vacuum and no dipole correction. The structure is r²SCAN's, and in PBEsol and RPBE it's scaled evenly to that method's own bulk volume, without being relaxed again. The self-consistent run, which gives the work function, has a Gaussian smearing of 0.06 eV, and k-points that span 60 Å or more. In its fixed potential we took the bands and their slopes at 52 k-points in r²SCAN, on a mesh that is 3 times as fine near the Fermi level. Our own script then continued each level linearly across its cell of that mesh, found the chemical potential at 300 K, and averaged the number of open channels over the electrons' energies. The bulk's values are calculated likewise, along the same direction. The nominal diameter and cross-section are those of a cylinder that holds the conductor's atoms at the bulk's mean volume for an atom. The excess energy is at 0 K, over as much of the bulk crystal as its atoms make. 1 fΩ m² is 10⁻¹⁵ Ω m², and one quantum is 77.5 µS.", "structure_found_by": "Of the round cuts of about this diameter through the crystal, we took the one that breaks the fewest bonds for its girth and keeps near the formula, by a count of bonds and not by DFT. It keeps r²SCAN's bulk lattice along its axis, in the shortest repeat. PBEsol relaxed all its atoms, both as cut and from a shaken start with no symmetry. The shaken one ended no lower, to within 10 meV, so r²SCAN then relaxed the other. Longer repeats and other packings weren't searched, so it needn't be the lowest form, and a real wire might reconstruct or break up. r²SCAN's relaxation has 0.1 eV of smearing, and k-points that span 80 Å or more. With those it also tried a start with parallel moments and one with mixed signs. The cell is 0.323 eV lower with moments, so it was relaxed again with them, and the other methods start from those. Each method's final run also started from larger moments, whose state is taken, with no further relaxation, if it's over 3 meV lower. Another magnetic order may be lower still.", "tests": "Our sums gave free electrons' exact conductance within 1% in one, two and three dimensions, but they can miscount at a node or a small gap, usually upwards, unless the mesh there is very fine. Several metals' bulk conductances are within about 1% of those that a second code, our DFT code, gave by another method, and CoSi's and CuAl2's within 3%. A finer mesh moved most tested bulks' by at most about 1%. In six wires, of Cu, Ru, Mo, NiAl, CoSi and NbAs, a cutoff of 600 eV, 5 Å more vacuum or denser k-points in the self-consistent run moved r²SCAN's conductance by at most 1.3%, its excess energy by 0.2% and its work function by 0.09 eV (2%). Two other settings matter more. ", "lab_check": "The conductance hasn't been checked against measurements. The work functions missed our check, on 24 clean faces of ten elements, in films of 1.5 nm or more, against Derry, Kern and Worth's recommended values (as arXiv:1902.07811 quotes them). On average r²SCAN's were 0.28 eV (5.9%) off, PBEsol's 0.20 eV (4.2%) and RPBE's 0.41 eV (8.7%), mostly too low, where our mark was 5%. Their changes between faces were 38 to 43% off, against a mark of 35%, though about 89% had the right sign.", "doubts": ["Some of these results are doubtful; see the notes after them."], "results": {"r²SCAN": {"ballistic_conductance_along": {"[110]": {"in_quanta_of_2e2_over_h": 3.36, "per_area_of_the_cross_section_per_fOhm_m2": 0.202, "the_bulk's_per_fOhm_m2": 1.15, "over_the_bulk's": 0.175, "quanta_with_the_chemical_potential_shifted_by_eV": {"-0.2": 5.21, "-0.1": 4.1, "+0.1": 4.41, "+0.2": 6.34}, "percent_in_the_up_spin": 61, "conductivity_over_the_bulk's_if_all_states_had_one_lifetime": 0.0589}}, "density_of_states_at_the_chemical_potential_per_eV_and_atom_of_the_conductor": 0.191, "the_bulk's_density_of_states": 0.293, "work_function_eV": 3.66, "excess_energy_eV_per_atom": 0.546, "excess_energy_per_nominal_surface_J_m2": 2.45, "moments_in_the_atoms'_spheres_muB": {"least": -0.43, "most": 0.43, "sum": 0.41}, "another_state_of_the_spins": {"from": "larger starting moments", "the_cell's_energy_over_the_state_above_eV": 0.0, "moments_muB": {"least": -0.43, "most": 0.43, "sum": 0.41}}}, "PBEsol": {"lengths_scaled_by": 0.9955, "ballistic_conductance_along": {"[110]": {"in_quanta_of_2e2_over_h": 7.45, "per_area_of_the_cross_section_per_fOhm_m2": 0.451, "the_bulk's_per_fOhm_m2": 1.17, "over_the_bulk's": 0.385, "quanta_with_the_chemical_potential_shifted_by_eV": {"-0.2": 6.91, "-0.1": 7.58, "+0.1": 7.02, "+0.2": 6.44}, "percent_in_the_up_spin": 60, "conductivity_over_the_bulk's_if_all_states_had_one_lifetime": 0.114}}, "density_of_states_at_the_chemical_potential_per_eV_and_atom_of_the_conductor": 0.404, "the_bulk's_density_of_states": 0.297, "work_function_eV": 3.71, "excess_energy_eV_per_atom": 0.599, "excess_energy_per_nominal_surface_J_m2": 2.71, "moments_in_the_atoms'_spheres_muB": {"least": -0.15, "most": 0.2, "sum": 0.1}, "another_state_of_the_spins": {"from": "larger starting moments", "the_cell's_energy_over_the_state_above_eV": -0.003, "moments_muB": {"least": -0.24, "most": 0.19, "sum": 0.16}}}, "RPBE": {"lengths_scaled_by": 1.0108, "ballistic_conductance_along": {"[110]": {"in_quanta_of_2e2_over_h": 3.78, "per_area_of_the_cross_section_per_fOhm_m2": 0.222, "the_bulk's_per_fOhm_m2": 1.13, "over_the_bulk's": 0.196, "quanta_with_the_chemical_potential_shifted_by_eV": {"-0.2": 5.99, "-0.1": 5.57, "+0.1": 5.03, "+0.2": 6.51}, "percent_in_the_up_spin": 59, "conductivity_over_the_bulk's_if_all_states_had_one_lifetime": 0.0577}}, "density_of_states_at_the_chemical_potential_per_eV_and_atom_of_the_conductor": 0.293, "the_bulk's_density_of_states": 0.315, "work_function_eV": 3.54, "excess_energy_eV_per_atom": 0.462, "excess_energy_per_nominal_surface_J_m2": 2.03, "moments_in_the_atoms'_spheres_muB": {"least": -0.37, "most": 0.38, "sum": 0.35}, "another_state_of_the_spins": {"from": "the relaxation's own state, so the values above are from larger starting moments", "the_cell's_energy_over_the_state_above_eV": 0.07, "moments_muB": {"least": -0.24, "most": 0.26, "sum": 0.33}, "conductance_per_area_per_fOhm_m2": {"[110]": 0.406}}}, "PBEsol+SOC": {"no_result": "It's magnetic in PBEsol, and we added spin–orbit coupling only where there are no moments."}}, "agreement_on_the_conductance_per_area": {"[110]": {"range_across_methods_as_percent_of_their_mean": 85, "it_is": "below the bulk's in every method"}}, "inside_the_wire": {"about": "In r²SCAN. The shares of the conductance along [110] weigh each state by its projections on the atoms' spheres, which favour d orbitals.", "a_bond_joins_atoms_of_the_ideal_cut_within_A": 2.7, "percent_of_the_bulk's_bonds_lost": 17, "mean_change_in_a_bond's_length_percent": -1.3, "widest_distance_across_between_nuclei_A": 11.7, "percent_of_atoms_that_lost_a_bond": 50, "percent_of_the_conductance_on_those": 59}, "structure_in_r²SCAN": {"repeat_A": [[3.1866, 0.0, 0.0]], "currents'_directions": {"[110]": [1.0, 0.0, 0.0]}, "atoms_A": [["Hf", 0.0, 6.168, 9.369], ["N", 1.593, 5.24, 10.675], ["N", 1.593, 7.09, 8.064], ["N", 0.0, 8.054, 10.623], ["N", 0.0, 4.358, 8.011], ["Hf", 1.593, 3.51, 9.35], ["Hf", 1.593, 7.07, 11.866], ["Hf", 1.593, 8.984, 9.264], ["Hf", 0.0, 4.339, 11.956], ["Hf", 1.593, 5.328, 6.68], ["Hf", 0.0, 8.039, 6.722], ["N", 0.0, 6.238, 13.228], ["N", 0.0, 2.504, 10.59], ["N", 0.0, 9.865, 7.959], ["N", 0.0, 6.262, 5.414], ["Hf", 0.0, 9.82, 11.794], ["Hf", 0.0, 2.663, 6.736], ["N", 1.593, 3.432, 13.237], ["N", 1.593, 9.013, 13.122], ["N", 1.593, 1.68, 7.939], ["N", 1.593, 10.839, 10.645], ["N", 1.593, 3.407, 5.392], ["N", 1.593, 8.889, 5.519], ["Hf", 1.593, 5.284, 14.881], ["Hf", 1.593, 1.266, 12.039], ["Hf", 0.0, 7.985, 14.456], ["Hf", 0.0, 0.763, 9.353], ["Hf", 1.593, 10.64, 6.682], ["Hf", 1.593, 7.21, 4.256], ["Hf", 0.0, 11.608, 9.3], ["Hf", 0.0, 4.417, 4.218], ["Hf", 0.0, 2.529, 14.515], ["N", 1.593, 7.263, 15.48], ["N", 1.593, 0.04, 10.376], ["N", 0.0, 4.287, 15.603], ["N", 0.0, 0.918, 13.221]], "their_moments_muB": [0.0, 0.0, 0.0, 0.0, 0.0, 0.03, -0.01, 0.01, 0.0, -0.01, 0.0, 0.0, 0.0, -0.01, 0.01, 0.01, -0.01, 0.02, 0.0, 0.0, 0.0, 0.0, 0.0, 0.0, 0.0, 0.0, 0.0, -0.29, 0.29, 0.43, -0.42, 0.32, 0.0, 0.0, 0.01, 0.01]}, "notes_on_the_results": {"doubts": ["It has moments in r²SCAN, unlike the bulk in these runs. r²SCAN tends to overestimate a metal's moments, so they may be too large or spurious.", "In r²SCAN, PBEsol and RPBE two starts ended in different states of the spins. "]}, "run_times": ["r²SCAN relaxation of a bulk crystal, in VASP, 2 runs (2 atoms): 39 to 47 s each on 16 vCPUs (AMD EPYC, Intel Xeon).", "r²SCAN bands of a bulk crystal, in VASP (2 atoms): 215 s on 16 vCPUs (AMD EPYC).", "PBEsol relaxation of a bulk crystal, in VASP, 2 runs (2 atoms): 14 to 15 s each on 16 vCPUs (AMD EPYC, Intel Xeon).", "PBEsol bands of a bulk crystal, in VASP (2 atoms): 119 s on 16 vCPUs (AMD EPYC).", "RPBE relaxation of a bulk crystal, in VASP, 2 runs (2 atoms): 7 to 13 s each on 16 vCPUs (AMD EPYC).", "RPBE bands of a bulk crystal, in VASP (2 atoms): 96 s on 16 vCPUs (Intel Xeon).", "PBEsol bands with spin–orbit coupling of a bulk crystal, in VASP (2 atoms): 427 s on 16 vCPUs (Intel Xeon).", "PBEsol relaxation of a wire, in VASP, 2 runs (36 atoms): 1,734 to 2,193 s each on 32 vCPUs (AMD EPYC, Intel Xeon).", "r²SCAN relaxation of a wire, in VASP, 2 runs (36 atoms): 5,203 to 8,148 s each on 32 vCPUs (AMD EPYC, Intel Xeon).", "r²SCAN single point of a wire, in VASP, 3 runs (36 atoms): 1,742 to 2,255 s each on 32 vCPUs (AMD EPYC, Intel Xeon).", "r²SCAN bands of a wire, in VASP (36 atoms): 14,574 s on 32 vCPUs (AMD EPYC).", "r²SCAN single point of a bulk crystal, in VASP (2 atoms): 72 s on 16 vCPUs (Intel Xeon).", "PBEsol bands of a wire, in VASP (36 atoms): 7,187 s on 32 vCPUs (Intel Xeon).", "PBEsol single point of a wire, in VASP (36 atoms): 1,208 s on 32 vCPUs (Intel Xeon).", "PBEsol single point of a bulk crystal, in VASP (2 atoms): 35 s on 16 vCPUs (AMD EPYC).", "RPBE bands of a wire, in VASP, 2 runs (36 atoms): 3,350 to 5,905 s each on 32 vCPUs (Intel Xeon).", "RPBE single point of a wire, in VASP (36 atoms): 973 s on 32 vCPUs (AMD EPYC).", "RPBE single point of a bulk crystal, in VASP (2 atoms): 36 s on 16 vCPUs (Intel Xeon)."]}